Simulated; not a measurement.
{"formula": "Fe3Zn10", "space_group": "Fmm2", "property": "electric field gradients and quadrupole couplings", "method": {"name": "r²SCAN", "program": "dft", "known_error": "In our tests on 74 crystals, none a known magnet or with a U, 83 quadrupole couplings lay typically 10% from the measured ones, but small ones can be far off, and in four salts with nearly degenerate d orbitals Fe's Mössbauer splittings were mostly 1.6 to 3 times too large."}, "notes": ["The gradients are for atoms at rest. Vzz is the tensor's principal value of largest size. A coupling is the size of eQVzz/h, for the isotope's tabulated quadrupole moment Q (Stone, IAEA, INDC(NDS)-0833, 2021). A site's number counts its element's sites in the structure's order.", "The gradients are those of the magnetic state, whose order, uneven filling of the orbitals or slight distortion can give a site a gradient or an asymmetry that the structure's symmetry forbids. Where it makes a site's atoms differ, the largest is given. An NQR line leaves out the hyperfine field of that order, which would split it.", "The remaining notes are on the crystal's structure and ground state.", "r²SCAN puts the magnetic metals Cr, Fe and Co too low in energy beside many of their compounds, so one that has been made can seem unstable, most of all where that element is among its competing phases.", "r²SCAN can give a metal moments that are too large, or that the real one lacks, and can choose the wrong order."], "caution": "Some of these results are doubtful; see the notes after them.", "structure": {"cell": {"a": 12.569, "b": 12.59, "c": 8.918}, "sites": [["Fe", "8c", 0, 0.1631, 0], ["Fe", "8d", 0.1031, 0, 0.0656], ["Fe", "8d", 0.1702, 0, 0.3347], ["Zn", "4a", 0, 0, 0.529], ["Zn", "4a", 0, 0, 0.815], ["Zn", "8c", 0, 0.1035, 0.2721], ["Zn", "8c", 0, 0.1941, 0.7174], ["Zn", "8d", 0.1963, 0, 0.6158], ["Zn", "16e", 0.1256, 0.1771, 0.4752], ["Zn", "16e", 0.178, 0.1295, 0.8646], ["Zn", "16e", 0.1788, 0.1778, 0.1685]], "relaxed_in": "r²SCAN", "starting_structure": "a calculated one from the Materials Project"}, "values": {"sites": {"Fe1": {"Vzz_1e21_V_per_m2": 2.18, "asymmetry": 0.24}, "Fe2": {"Vzz_1e21_V_per_m2": 4.0, "asymmetry": 0.56}, "Fe3": {"Vzz_1e21_V_per_m2": 2.46, "asymmetry": 0.77}, "Zn1": {"Vzz_1e21_V_per_m2": 4.93, "asymmetry": 0.04, "Vzz_axis": "along b", "isotope": "67Zn", "quadrupole_coupling_size_MHz": 14.5, "highest_NQR_line_MHz": 4.36}, "Zn2": {"Vzz_1e21_V_per_m2": 5.6, "asymmetry": 0.56, "Vzz_axis": "along a", "isotope": "67Zn", "quadrupole_coupling_size_MHz": 16.5, "highest_NQR_line_MHz": 4.7}, "Zn3": {"Vzz_1e21_V_per_m2": 2.53, "asymmetry": 0.28, "Vzz_axis": "towards a neighbouring Zn", "isotope": "67Zn", "quadrupole_coupling_size_MHz": 7.47, "highest_NQR_line_MHz": 2.21}, "Zn4": {"Vzz_1e21_V_per_m2": -6.6, "asymmetry": 0.17, "Vzz_axis": "at 18° to its shortest bond (to Fe)", "isotope": "67Zn", "quadrupole_coupling_size_MHz": 19.5, "highest_NQR_line_MHz": 5.81}, "Zn5": {"Vzz_1e21_V_per_m2": -6.83, "asymmetry": 0.32, "Vzz_axis": "towards a neighbouring Fe", "isotope": "67Zn", "quadrupole_coupling_size_MHz": 20.2, "highest_NQR_line_MHz": 5.93}, "Zn6": {"Vzz_1e21_V_per_m2": -6.64, "asymmetry": 0.16, "Vzz_axis": "towards a neighbouring Fe", "isotope": "67Zn", "quadrupole_coupling_size_MHz": 19.6, "highest_NQR_line_MHz": 5.85}, "Zn7": {"Vzz_1e21_V_per_m2": -6.34, "asymmetry": 0.54, "Vzz_axis": "towards a neighbouring Fe", "isotope": "67Zn", "quadrupole_coupling_size_MHz": 18.7, "highest_NQR_line_MHz": 5.33}, "Zn8": {"Vzz_1e21_V_per_m2": 5.48, "asymmetry": 0.41, "Vzz_axis": "at 82° to its shortest bond (to Zn)", "isotope": "67Zn", "quadrupole_coupling_size_MHz": 16.2, "highest_NQR_line_MHz": 4.71}}}, "ground_state": {"method": "r²SCAN", "program": "dft", "energy_above_hull_meV_per_atom": 4, "magnetic_order": "ferromagnetic"}, "notes_on_the_results": {"notes": ["At Fe1, Fe2 and Fe3, a coarser mesh of k-points may change the gradient by up to a quarter, or by 0.04 × 10²¹ V/m² where it is small."]}, "run_times": {"this_property": ["r²SCAN single point with electric field gradients, 2 runs (26 atoms, spin-polarised): 84 s (192 k-points) and 1.9 min (256 k-points) on 16 vCPUs (AMD EPYC)."]}}